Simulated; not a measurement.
{"formula": "Sr2Ag3Zn5", "space_group": "P-4m2", "property": "orbital make-up of the electronic states", "method": {"name": "r²SCAN, with Löwdin's projections of the states", "program": "our DFT code", "known_error": "In our tests on 61 crystals, our DFT code and VASP agreed within 0.05 eV on a centre and 1 point on a share nine times in ten, but another choice of orbitals often changes a share by 10 to 60% of itself, and typically moves a centre by 0.1 eV, or by 0.3 for an early metal's d and 0.7 for a metal's p."}, "notes": ["Our DFT code projects the states on free atoms' orbitals, made orthogonal by Löwdin's method, and our own script averages over energy, so counts and shares are approximate.", "A shell's centre is the mean energy of the middle 80% of its filled states, over all its element's atoms, and its marks are the means around their 10% and 90% points. Its count includes its share of the bonds, so a formally empty shell has one too.", "In our tests against measurement (in arXiv:1505.05245 and arXiv:2007.11150), r²SCAN put the d states of Zn and Cd 1.6 to 3.2 eV too high.", "Energies are from the Fermi level, and states are counted down to −12 eV, or −17 for Zn 3d. A shell may have gaps between its marks, so its centre is a mean and needn't be a level. Weight in a distant band can pull a mark far out, and the centre too.", "Densities of states are of both spins, and are converged to about 5%, except beside narrow peaks and in dips. Those at the Fermi level are averaged over about 0.1 eV, so beside a steep edge they take in its tail.", "The empty d shell of Sr is projected on for the shares, and not for the counts.", "The d shell of Sr is wide enough to take in part of the neighbours' states, so its weight at the Fermi level can be too high."], "caution": "Some of these results are doubtful; see the notes after them.", "structure": {"cell": {"a": 4.36, "c": 11.186}, "sites": [["Sr", "2g", 0, 0.5, 0.2573], ["Ag", "1a", 0, 0, 0], ["Ag", "2g", 0, 0.5, 0.8528], ["Zn", "1b", 0.5, 0.5, 0], ["Zn", "1c", 0.5, 0.5, 0.5], ["Zn", "1d", 0, 0, 0.5], ["Zn", "2g", 0, 0.5, 0.6176]], "relaxed_in": "r²SCAN", "starting_structure": "a calculated one from the Alexandria database"}, "values": {"filled_shells": {"Ag 4d": {"electrons_per_atom": 9.9, "centre_eV": -5.05, "lower_mark_eV": -5.9, "upper_mark_eV": -4.0}, "Zn 3d": {"electrons_per_atom": 10.0, "centre_eV": -7.41, "lower_mark_eV": -7.8, "upper_mark_eV": -6.9}}, "states_at_the_fermi_level_per_eV_per_atom": 0.43, "mean_states_per_eV_per_atom_in_ranges_from_the_fermi_level": {"−1.5 to 0 eV": 0.36, "−0.3 to 0 eV": 0.42, "0 to 0.3 eV": 0.43, "0 to 1.5 eV": 0.44}, "shares_at_the_fermi_level_percent": {"Sr 4d": 35, "Ag 4d": 2, "Zn 3d": 1, "the rest": 62}, "states_at_the_fermi_level_per_eV_per_atom_of_its_element": {"Sr 4d": 0.75, "Ag 4d": 0.033, "Zn 3d": 0.006}}, "ground_state": {"method": "r²SCAN", "program": "our DFT code", "energy_above_hull_meV_per_atom": 55, "magnetic_order": "none"}, "notes_on_the_results": {"notes": ["Within 1.5 eV of the Fermi level the density of states, per eV and atom and averaged over about 0.1 eV, is highest (0.47) at +1.25 eV. Within 1.5 eV of the Fermi level it is lowest (0.24) at −1.45 eV.", "The rest of the states lies in shells that aren't named, such as most elements' outer s, or in no orbital, as between the atoms. At the Fermi level it is so large that the named shells are a poor description. Most metals' empty p shells aren't projected on, so their neighbours' counts and shares take in part of that weight."]}, "run_times": {"this_property": ["Our DFT code, r²SCAN single point with density of states, 2 runs (10 atoms, 256 k-points, 1,350-point k-mesh for the density of states): 19 to 37 s each on 16 vCPUs.", "Of these, the runs added for the analysis of the shells (methods run: r²SCAN) used 5.1 vCPU-minutes.", "Of these, the runs added for the analysis of the Fermi level (methods run: r²SCAN) used 9.9 vCPU-minutes.", "A calculation may also rest on runs that weren't added for it."]}}